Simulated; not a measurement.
{"formula": "La2PdAu2", "space_group": "C2/m", "property": "plasma frequency and Fermi velocity", "method": {"name": "r²SCAN", "program": "The DFT code and BoltzTraP2 26.3.1", "known_error": "In our tests on 28 metals, its plasma frequencies missed the measured ones by 13% in the median and were mostly too high, most of all in the magnets Fe and FeSn, at 1.7 and 2.6 times the measured."}, "notes": ["BoltzTraP2 interpolated the bands from 2017 irreducible k-points. The sums over the Fermi surface are at 300 K, without spin–orbit coupling. The plasma frequency is Drude's, unscreened. All electrons are taken to have one mean free path λ, which isn't calculated. Correlations that make electrons heavier are left out."], "structure": {"cell": {"a": 11.122, "b": 4.18, "c": 11.8, "beta": 113.5}, "sites": [["La", "4i", 0.0314, 0, 0.3493], ["La", "4i", 0.1856, 0, 0.1139], ["Pd", "4i", 0.2948, 0, 0.6919], ["Au", "4i", 0.3617, 0, 0.4321], ["Au", "4i", 0.4601, 0, 0.1098]], "relaxed_in": "r²SCAN", "starting_structure": "a calculated one from the Open Quantum Materials Database"}, "values": {"plasma_frequency_eV": 3.06, "rms_fermi_velocity_1e5_m_per_s": 3.95, "resistivity_times_mean_free_path_1e-16_ohm_m2": 22.7, "lowest_plasma_frequency_eV": 2.42, "highest_plasma_frequency_eV": 3.69, "resistivity_times_mean_free_path_along_best_axis_1e-16_ohm_m2": 15.8, "resistivity_times_mean_free_path_along_worst_axis_1e-16_ohm_m2": 33.5}, "ground_state": {"method": "r²SCAN", "program": "dft", "energy_above_hull_meV_per_atom": 0, "magnetic_order": "none"}, "notes_on_the_results": {"notes": ["The plasma frequency is 3.69 eV along b, 2.93 at 8° from the normal to the ab plane and 2.42 at 8° from a, with a root mean square of 3.06. On their own k-mesh, these sums have 0.58 states per eV and atom at the Fermi level.", "The resistivity times λ is 15.8 × 10⁻¹⁶ Ω m² along b, 25.4 at 6° from the normal to the ab plane and 33.5 at 6° from a, with a harmonic mean of 22.7."]}, "run_times": {"this_property": ["r²SCAN single point with band energies, 8 runs (10 atoms, 200 k-points): from 12 s (bands at 82 k-points) to 52 s (bands at 1,009 k-points) on 16 vCPUs (AMD EPYC), summing to 4.6 min.", "BoltzTraP2, band interpolation and Boltzmann transport, 4 runs (10 atoms, 7 bands): from 3 s (82 irreducible k-points) to 19 s (2,017 irreducible k-points) on 4 vCPUs (AMD EPYC), summing to 30 s.", "Together these used 76 vCPU-minutes."]}}